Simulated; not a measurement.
{"material": "amorphous Zr₅₄Hf₄₆ oxynitride with 42% N", "family": "amorphous high-κ oxides", "design": {"base": "Hf", "second": "Zr", "second_percent": 54, "third": null, "third_percent": 0, "fourth": null, "fourth_percent": 0, "nitrogen": 42}, "nominal_atomic_percent": {"Hf": 17.34, "N": 26.17, "O": 36.14, "Zr": 20.36}, "method": "One cell of this glass, which learned potentials quenched from the melt and DFT then relaxed. One cell's values scatter about the glass's. Springs kept the hot anions from pairing. So fast a quench leaves more disorder than a real glass has, and the composition may really crystallise or unmix. VASP then calculated the cells in r²SCAN+rVV10 at one k-point, without spin. A cell counts as relaxed if no force is over 0.15 eV/Å. A learned potential proposes how the ions follow a strain or a field, and directions in which it slides are pinned. That can leave one cell's modulus a fifth too high. The moduli are Voigt's averages, an upper bound. Neighbours are counted within 1.32 times the cation's usual distance to its three nearest anions, and their means are over the cations. The mean bond length averages each kind of bond's median. The formation energy is from the elements' crystals and molecules, whose runs had their own cutoff and k-meshes, with no correction. The electrons' responses are plain r²SCAN's. The spectrum is of independent electrons on a finer mesh, with the empty bands raised by HSE06's shift. Tauc's line is fitted where α is 30,000 to 200,000 per cm, and no gap is given where it ends well below the cells' lowest transitions. The index is at 633 nm, from ε∞ in a finite field, with that spectrum's dispersion.", "check_against_measurements": {"summary": "Against measurements on dense films and bulk glasses of oxides and oxynitrides, this method's mean error, and its root-mean-square error in a change, were: density 1% low and 5% (45 cases); Young's modulus 18% low and 21% (29 cases); index 1% high and 3% (34 cases); dielectric constant κ 3% low and 37% (76 cases); Tauc gap 13% low and 23% (31 cases, and 1 with no value). Over amorphous materials of all sorts, they were 1% high and 2% for 50 bond lengths, and 1% high and 13% for 53 coordination numbers. No formation energy or thermal conductivity was compared.", "properties": {"density": {"bar": "met", "least_change_taken_as_resolved": "12%"}, "Young's modulus": {"bar": "missed, with an error in a change of 21% (23% among films), against a bar of 11% and 64% for predicting no change", "least_change_taken_as_resolved": "26%"}, "refractive index": {"bar": "missed, with an error in a change of 4.1% among films, against a bar of 3.5% and 19% for predicting no change", "least_change_taken_as_resolved": "7%"}, "dielectric constant κ": {"bar": "missed, with an error in a change of 37% (45% among films), against a bar of 15% and 90% for predicting no change", "least_change_taken_as_resolved": "57%"}, "Tauc gap": {"bar": "missed, with an error in a change of 23%, against a bar of 9% and 39% for predicting no change", "least_change_taken_as_resolved": "26%"}, "mean bond length": {"bar": "missed, with an error in a change of 2.7% among films, against a bar of 2% and 22% for predicting no change", "least_change_taken_as_resolved": "4%"}, "mean coordination number": {"bar": "missed, with an error in a change of 13% (15% among films), against a bar of 10% and 69% for predicting no change", "least_change_taken_as_resolved": "17%"}}}, "known_limit": "In the comparison with measurements, five of nine films with much La or Zr had a calculated κ of 1.6 to 1.8 times the measured one, though two of LaLuO₃ had a third too little. So a rise in κ that comes from adding either may not be real.", "atoms_in_the_cell": {"Hf": 18, "N": 26, "O": 37, "Zr": 20}, "density_g_per_cm3": 7.55, "youngs_modulus_gpa": 130.925, "mean_coordination": 5.895, "mean_bond_length_angstrom": 2.148, "formation_energy_ev_per_atom": -2.785, "static_dielectric_constant": 26.21, "refractive_index": 2.474, "tauc_gap_ev": 3.25, "bulk_modulus_gpa": 121.065, "shear_modulus_gpa": 49.602, "electronic_dielectric_constant": 5.734, "hse06_gap_between_levels_at_gamma_ev": 3.334, "failures": [], "structure_from_the_learned_potential": {"cubic_cell_side_angstrom": 10.971, "positions_angstrom": {"Hf": [[2.153, 0.302, 7.234], [4.678, 1.559, 4.655], [4.507, 2.326, 9.516], [4.654, 5.314, 6.593], [2.478, 9.993, 4.429], [10.165, 7.468, 7.323], [4.977, 7.989, 0.243], [0.974, 1.912, 9.791], [1.432, 6.651, 2.999], [7.039, 3.151, 7.658], [0.199, 1.304, 4.11], [0.299, 4.073, 1.647], [9.788, 10.591, 8.942], [7.554, 0.24, 6.366], [10.255, 2.453, 7.266], [5.456, 8.953, 5.202], [10.422, 4.9, 5.001], [0.171, 10.219, 1.381]], "N": [[9.423, 9.655, 2.674], [0.196, 3.498, 8.723], [2.893, 1.357, 8.8], [2.675, 1.267, 5.381], [5.229, 6.781, 5.008], [6.195, 9.733, 6.88], [1.239, 7.297, 7.175], [8.451, 4.997, 4.486], [2.332, 6.107, 9.607], [4.826, 6.989, 7.853], [10.566, 5.479, 2.97], [8.937, 0.621, 4.74], [0.198, 2.941, 5.497], [0.318, 0.76, 7.941], [7.406, 8.896, 4.484], [3.012, 8.476, 10.957], [7.889, 4.341, 9.149], [9.682, 4.428, 0.46], [6.272, 1.783, 6.059], [4.56, 3.589, 0.085], [1.317, 2.838, 3.1], [7.114, 4.368, 0.721], [1.646, 0.4, 0.288], [1.765, 3.222, 0.344], [6.788, 7.071, 10.144], [10.403, 6.914, 9.359]], "O": [[5.291, 9.536, 9.834], [10.723, 9.514, 10.469], [2.43, 8.148, 3.875], [4.153, 2.149, 2.709], [1.473, 5.427, 4.704], [9.909, 1.307, 10.265], [1.627, 0.079, 2.859], [7.899, 9.935, 9.424], [4.519, 10.46, 4.183], [3.156, 5.627, 2.537], [10.296, 1.088, 2.19], [1.168, 5.89, 1.0], [2.16, 9.715, 8.66], [8.571, 1.176, 7.856], [2.706, 4.598, 6.928], [8.789, 7.018, 1.204], [5.425, 8.115, 2.175], [9.575, 9.5, 7.146], [3.154, 9.494, 6.323], [10.307, 5.444, 6.914], [6.052, 4.288, 3.187], [5.165, 3.952, 8.322], [7.081, 10.185, 1.375], [7.194, 6.609, 3.096], [0.512, 10.375, 5.063], [8.597, 3.224, 6.357], [4.282, 3.608, 5.097], [7.934, 7.176, 7.294], [0.762, 8.307, 1.716], [6.56, 4.711, 6.263], [8.61, 2.963, 2.902], [6.499, 1.602, 3.371], [9.689, 7.417, 5.198], [6.409, 1.721, 9.188], [4.746, 6.055, 0.585], [4.65, 0.82, 0.049], [7.394, 1.644, 0.772]], "Zr": [[2.904, 7.993, 7.885], [5.901, 2.909, 1.645], [6.624, 0.032, 10.523], [8.49, 5.126, 2.342], [8.57, 3.025, 10.591], [2.256, 3.525, 5.009], [1.154, 5.268, 8.109], [6.495, 8.207, 8.332], [8.314, 0.71, 2.648], [7.432, 3.188, 4.62], [1.012, 7.586, 10.681], [5.104, 6.17, 3.049], [8.794, 6.155, 10.319], [2.944, 5.04, 0.283], [2.447, 1.768, 1.744], [7.554, 6.6, 5.304], [5.997, 5.077, 10.106], [3.158, 10.427, 10.287], [9.562, 9.444, 4.733], [7.712, 8.457, 2.304]]}}, "structure_relaxed_by_dft": {"cubic_cell_side_angstrom": 10.964, "positions_angstrom": {"Hf": [[2.064, 0.301, 7.176], [4.698, 1.488, 4.657], [4.47, 2.35, 9.467], [4.633, 5.325, 6.506], [2.483, 9.982, 4.389], [10.204, 7.43, 7.339], [4.981, 7.942, 0.152], [0.951, 1.913, 9.79], [1.426, 6.642, 3.001], [7.0, 3.162, 7.635], [0.205, 1.286, 4.174], [0.288, 4.053, 1.654], [9.782, 10.588, 8.925], [7.593, 0.257, 6.318], [10.213, 2.521, 7.259], [5.032, 8.794, 5.65], [10.398, 4.988, 5.018], [0.148, 10.233, 1.384]], "N": [[9.452, 9.647, 2.674], [0.176, 3.502, 8.758], [2.851, 1.358, 8.764], [2.656, 1.268, 5.315], [5.203, 6.738, 4.94], [6.278, 9.743, 6.875], [1.274, 7.272, 7.354], [8.424, 5.088, 4.478], [2.464, 5.996, 9.548], [4.851, 7.289, 7.526], [10.563, 5.469, 2.958], [9.015, 0.614, 4.743], [0.208, 2.968, 5.496], [0.265, 0.811, 7.932], [7.54, 8.78, 4.517], [2.981, 8.378, 10.594], [7.889, 4.298, 9.144], [9.673, 4.421, 0.467], [6.288, 1.788, 6.044], [4.574, 3.561, 0.105], [1.324, 2.815, 3.09], [7.124, 4.363, 0.739], [1.66, 0.372, 0.279], [1.759, 3.188, 0.359], [6.691, 7.038, 10.094], [10.365, 6.922, 9.416]], "O": [[5.293, 9.556, 9.847], [10.717, 9.508, 10.46], [2.499, 8.118, 3.855], [4.17, 2.081, 2.723], [1.467, 5.447, 4.717], [9.909, 1.27, 10.295], [1.614, 0.046, 2.846], [7.872, 9.939, 9.42], [4.542, 10.377, 4.325], [3.109, 5.563, 2.532], [10.304, 1.123, 2.198], [1.164, 5.883, 0.981], [2.135, 9.775, 8.567], [8.556, 1.195, 7.837], [2.734, 4.553, 6.884], [8.761, 7.041, 1.18], [5.391, 8.148, 2.063], [9.599, 9.457, 7.192], [3.167, 9.442, 6.329], [10.334, 5.398, 6.983], [6.018, 4.305, 3.166], [5.146, 4.009, 8.331], [7.101, 10.238, 1.405], [7.118, 6.613, 3.028], [0.582, 10.378, 5.151], [8.567, 3.265, 6.328], [4.306, 3.594, 5.096], [7.965, 7.174, 7.274], [0.814, 8.324, 1.701], [6.52, 4.708, 6.263], [8.597, 2.999, 2.931], [6.515, 1.61, 3.391], [9.913, 7.348, 5.222], [6.362, 1.718, 9.162], [4.725, 6.035, 0.628], [4.616, 0.842, 0.007], [7.398, 1.665, 0.779]], "Zr": [[2.925, 7.905, 8.214], [5.894, 2.898, 1.673], [6.597, 0.07, 10.546], [8.478, 5.162, 2.34], [8.593, 3.002, 10.579], [2.271, 3.516, 4.941], [1.219, 5.2, 8.079], [6.638, 8.307, 8.332], [8.338, 0.743, 2.668], [7.374, 3.268, 4.613], [0.941, 7.584, 10.703], [5.066, 6.205, 2.974], [8.774, 6.137, 10.318], [2.945, 5.005, 0.302], [2.46, 1.74, 1.745], [7.486, 6.695, 5.262], [6.007, 5.016, 10.158], [3.135, 10.468, 10.191], [9.568, 9.36, 4.715], [7.675, 8.488, 2.345]]}}, "run_times": ["melt and quench on the learned potential PET-MAD-S 1.6 (with VASP's single points, to correct its pressure), 6 runs (98 to 101 atoms): 4,349 to 7,399 s each on 4 vCPUs (AMD EPYC, Intel Xeon).", "r²SCAN+rVV10 relaxation in VASP, 6 runs (98 to 101 atoms): 391 to 1,294 s each on 16 vCPUs (AMD EPYC, Intel Xeon).", "r²SCAN response to a field in VASP, 4 runs (98 to 101 atoms): 1,482 to 2,992 s each on 16 vCPUs (AMD EPYC, Intel Xeon).", "r²SCAN+rVV10 force constants in VASP, 4 runs (98 to 101 atoms): 663 to 1,148 s each on 16 vCPUs (AMD EPYC, Intel Xeon).", "r²SCAN+rVV10 elastic constants in VASP, 6 runs (98 to 101 atoms): 786 to 1,350 s each on 16 vCPUs (AMD EPYC, Intel Xeon).", "HSE06 levels in VASP, 4 runs (98 to 101 atoms): 282 to 394 s each on 16 vCPUs (AMD EPYC).", "r²SCAN optical spectrum in VASP, 4 runs (98 to 101 atoms): 513 to 799 s each on 16 vCPUs (AMD EPYC, Intel Xeon)."]}